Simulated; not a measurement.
{"formula": "Ca2Hf3O8", "space_group": "C2/m", "property": "elastic stiffness", "method": {"name": "r²SCAN, from the stresses under strains of about 1% with the atoms relaxed, at 0 K", "program": "dft", "known_error": "In our tests of r²SCAN on semiconductors and insulators without moments, the bulk modulus was typically 6% from the measured one (167 crystals), and the shear modulus 4%, mostly too high (57)."}, "notes": ["The constants are the independent ones, in Voigt's notation, with x along a and y in the plane of a and b.", "The first three moduli are a polycrystal's, as Hill's means of Reuss's and Voigt's bounds, and they give the sound speeds and the Debye temperature. The hydrostatic bulk modulus is a single crystal's, in the limit of zero pressure. The minimum conductivity is Cahill's estimate of what vibrations alone would carry in the same solid fully disordered, at high temperature, and isn't the crystal's.", "An elastically stable crystal can still have unstable vibrations.", "The values leave out spin–orbit coupling.", "The remaining notes are on the crystal's structure and ground state.", "The gap in r²SCAN is typically 20 to 30% too narrow, by our tests."], "caution": "The crystal's structure or ground state is in some doubt; see the notes after the results.", "values": {"bulk_modulus_GPa": 126, "shear_modulus_GPa": 54.8, "young_modulus_GPa": 144, "poisson_ratio": 0.31, "elastically_stable": true, "elastic_constants_GPa": {"C11": 179, "C12": 63.1, "C13": 83.2, "C22": 266, "C23": 108, "C33": 217, "C44": 68.5, "C55": 56.6, "C66": 33.9, "C15": -2.2, "C25": -6.3, "C35": -37.5, "C46": -4.5}, "density_g_per_cm3": 6.75, "hydrostatic_bulk_modulus_GPa": 122, "bulk_modulus_bounds_GPa": [122, 130], "shear_modulus_bounds_GPa": [50.7, 58.9], "universal_anisotropy_index": 0.88, "bulk_over_shear_modulus": 2.3, "young_moduli_along_x_y_z_GPa": [142, 207, 131], "linear_compressibilities_along_x_y_z_per_TPa": [3.75, 1.85, 2.61], "longitudinal_sound_speed_km_per_s": 5.43, "transverse_sound_speed_km_per_s": 2.85, "mean_sound_speed_km_per_s": 3.19, "debye_temperature_K": 393, "minimum_lattice_thermal_conductivity_W_per_m_K": 1.1}, "structure": {"cell": {"a": 11.298, "b": 6.449, "c": 5.379, "beta": 110.98}, "sites": [["Ca", "4i", 0.2796, 0, 0.8479], ["Hf", "2a", 0, 0, 0], ["Hf", "4h", 0, 0.2639, 0.5], ["O", "4i", 0.1012, 0, 0.4127], ["O", "4i", 0.396, 0, 0.5654], ["O", "8j", 0.1099, 0.2192, 0.8969]], "relaxed_in": "r²SCAN", "starting_structure": "a calculated one, made by putting other elements into a structure from the Materials Project or the Crystallography Open Database and relaxing it with the learned potential PET-OMat"}, "ground_state": {"method": "r²SCAN", "program": "dft", "energy_above_hull_meV_per_atom": 62, "magnetic_order": "none"}, "notes_on_the_results": {"notes": ["The remaining notes are on the crystal's structure and ground state.", "Learned potentials relaxed some other structures of this formula and put them higher, and DFT didn't calculate them, so one may still be lower."]}, "run_times": {"this_property": ["r²SCAN relaxation in a fixed cell for the elastic constants, 9 runs (13 atoms, 120 k-points): from 23 s to 3.5 min (both of those: 5 steps) on 4 vCPUs, summing to 8.2 min."]}}